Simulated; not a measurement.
{"property": "capture of carriers at a defect's level", "host": "monoclinic HfO₂", "formula": "HfO2", "space_group": "P2_1/c", "defect": "an interstitial N", "symbol": "N_i", "level": "(-1/-2)", "series": ["Capture at the levels of N_i in monoclinic HfO₂", "Capture at the (-1/-2) level of N_i in monoclinic HfO₂, alone and with a neighbouring defect", "Capture at the (-1/-2) level of interstitials in monoclinic HfO₂", "Capture at the (-1/-2) level of interstitial N, in several hosts"], "method": "Every value is calculated by DFT, and not measured, in our plane-wave PAW DFT code. Each is under its method's name: the screened hybrid HSE06; DD-r²SCAN, which is r²SCAN with a share of 1/ε∞ = 0.22 of unscreened exact exchange; the middle-range hybrid HISS; or plain r²SCAN, whose gap is too narrow. The cell has 144 sites, on r²SCAN's lattice, with one mean-value k-point and smooth cutoffs centred on 510 eV (HSE06 and HISS) and 540 eV (DD-r²SCAN and r²SCAN). Each charge's start came from a search of many sites, shapes and spins in r²SCAN and HSE06, on an earlier build. HSE06 relaxed those starts. To find two states that a downhill path joins, one charge's structure is then given the other charge and relaxed. Each method relaxed both states at those spins, and followed each along the line through the minima, with closed shells kept unpolarised. Lower electronic states were searched for at both minima's structures, and not at the other points. The points take a looser SCF tolerance than the default, which moved a test's energy by under 0.2 meV. Where the carrier leaves its orbital on the defect, the difference of the two curves is extended as a straight line. Levels have Kumagai and Oba's correction (Phys. Rev. B 89, 195205), and count from that method's own band edges. The ions beyond the cell are added, as a second vibration that a point charge displaces, to the relaxation energies, Huang–Rhys factors, light, barriers and cross-sections. Cross-sections follow Alkauskas, Yan and Van de Walle (Phys. Rev. B 90, 075202), on each method's anharmonic curves. All take HSE06's electron–phonon coupling with the bands within 26 meV of the edge, uncorrected for the cell's charge, and a point charge's Sommerfeld factor at HSE06's harmonic mean mass. That analysis is by our own code. There is no spin–orbit coupling, dispersion term, vibrational entropy or narrowing of the gap by vibrations.", "lab_check": {"result": "This kind missed most of the marks that were set before it was compared with measurements. Only its levels passed. The figures are HSE06's, mostly for Si, Ge and GaN, and no gate oxide or silicon nitride was checked.", "levels": "Passed in HSE06 and DD-r²SCAN, and missed in the other two. 55 of 57 were found, and missed by 0.13 eV on average (10% of the gap), and by up to 0.67. DD-r²SCAN's missed by 0.13, HISS's by 0.18 and r²SCAN's by 0.28. Differences within a host missed by 0.14 eV, which is 90% of their mean size, though those over 0.2 eV had the right sign in 93% of pairs. The only three in oxides (Ga₂O₃ and ZnO) were all about 0.4 eV too shallow (34 to 71% of their depth). HSE06's gaps of GaN and AlN are 8% too narrow, and the other hybrids' 5 to 16% too wide. Oxides' gaps may be further off.", "relaxation_energies": "Missed. 20 were too large by 0.17 eV on average (53% of the measured mean), as an offset and not a factor, and the other hybrids' were larger still. In GaN about 0.07 eV of that comes from how the measured ones are defined. Changes within a host were good to 28%, and those over 0.1 eV had the right sign in 96% of pairs. Ten phonon energies were 37% too low, largely as they leave out the ions beyond the cell.", "light": "Missed. All 16 energies were too low, by 0.45 eV on average (17%; DD-r²SCAN's missed by 12% and HISS's by 11%) and by up to 1.3 in ZnO, though changes over 0.2 eV within a host all had the right sign. Ten widths in GaN were within 11% on average, but their order was unreliable.", "cross_sections": "Missed badly. 30 of 44 got a value. The 16 that release under three times their relaxation energy were off by a median factor of 10, and by up to 10⁵. The other 14 were off by a median factor of about 6,000, and by up to 10¹⁰ or more, nearly all too low, as were all 7 at attractive centres.", "barriers": "Missed. The cross-sections' own had a value for only 11, which missed by 0.02 eV on average, or as much as their size. Of the 16 classical barriers on the curves, 8 were under 0.1 eV, and the rest were 0.12 to 2.3 eV. So a high barrier or a small cross-section here doesn't show that the real capture is slow."}, "known_error": "A random sample, of 69 levels of 25 defects, was repeated in HSE06 in a cell about twice as large, at one k-point. In gaps over 2 eV the levels moved by 0.3% of the gap on average, the relaxation energies by 1.5% of their mean and the barriers by 5% of theirs. In narrower gaps those were 1.3%, 7% and 27%, the last mostly in a few cases. Cross-sections typically moved under twofold, but at worst by over 10⁵ (in Ge). By the later, fuller set of those repeats, about one in nine distances between the minima, and one in seven Huang–Rhys factors, moved by 10% or more. Searching 26 crossings in all coordinates changed their barriers by about 20% of their mean, and lowered 5 by over 0.1 eV. In a small cell, VASP's HSE06 repeated 172 sums of the two relaxation energies to 0.3% of their mean in the wider gaps, and to 0.5% in the narrower. In one more it ended in another electronic state, and was 55% higher. A barrier that rests on an extended curve is rough. Searching 61 defects again, with three times the random moves, found a lower state at 7 of their 183 stable charges (4%).", "definitions": "Q is the mass-weighted distance along the straight line from the higher charge's minimum (x = 0) to the lower's (x = 1). A charge's relaxation energy is its energy at the other's structure above its own minimum. Its phonon energy is from the cell's curvature along Q about that minimum, and its Huang–Rhys factor counts the phonons in its relaxation. A barrier on the curves is the least classical energy at which the two states meet, with the carrier at its band's edge. Tunnelling or a crossing off the line can make a real activation energy far lower, and a repulsive centre's field adds to it. Marcus's is (released − λ)²/4λ, for the mean relaxation energy λ, where the two are within twofold. A capture is inverted if it releases more than the final charge's relaxation energy. Light's energies are vertical ones, between the level and that band's edge. They're given where they lie in the gap and both charges keep the carrier on the defect, and don't show that it glows. A width is at half height, for a Gaussian. It takes one vibration along the line for all those in the cell, and so is narrower than they would give wherever soft and stiff ones both take part. A cross-section is for direct capture by many phonons alone, into one final structure, and is the coefficient over √(3kT/m), with the density-of-states mass. It leaves out capture through excited or hydrogen-like states, other vibrations, Auger capture and light, so a real one can be far larger. The carrier is taken to be in its band, though many oxides trap holes by themselves. A host's atom between the sites, with an empty site beside it, has sometimes just swung aside by about 1 Å, with its bonds whole. A small v is a vacancy.", "notes_with_values_in_HSE06_unless_they_name_another_method": ["In this host HSE06 traps a hole with no defect, about 0.11 eV from its band's edge. So a defect binds one only by as much as its level is deeper than that.", "Some of these results are doubtful; see the notes after them."], "band_gap_eV": {"HSE06": 5.72, "DD-r²SCAN": 6.58, "HISS": 6.58, "r²SCAN": 4.59}, "level_above_valence_band_eV": {"HSE06": 4.49, "DD-r²SCAN": 4.8, "HISS": 5.1, "r²SCAN": 3.49}, "distance_between_the_minima_u½Å": {"HSE06": 6.18, "DD-r²SCAN": 6.27, "HISS": 6.32, "r²SCAN": 6.1}, "longest_move_of_an_atom_Å": {"HSE06": 0.75, "DD-r²SCAN": 0.76, "HISS": 0.77, "r²SCAN": 0.72}, "part_of_each_relaxation_energy_from_ions_beyond_the_cell_eV": 0.28, "states": [{"charge": -1, "net_spin_μB": 0, "structure_in_HSE06": "One N lies 0.64 Å from a 3-fold site of O, with 1 O at 1.48 Å and 3 Hf at 2.09 to 2.14 Å.", "relaxation_energy_eV": {"HSE06": 3.04, "DD-r²SCAN": 3.12, "HISS": 3.36, "r²SCAN": 2.64}, "phonon_energy_meV": {"HSE06": 32, "DD-r²SCAN": 32, "HISS": 33, "r²SCAN": 30}, "Huang_Rhys_factor": {"HSE06": 90.0, "DD-r²SCAN": 93.0, "HISS": 96.0, "r²SCAN": 83.0}}, {"charge": -2, "net_spin_μB": 1, "structure_in_HSE06": "One O lies between the sites, with 3 Hf at 2.13 to 2.24 Å, 1 N at 2.16 Å and 5 O at 2.43 to 2.76 Å. One N lies 0.82 Å from a 3-fold site of O, with 4 Hf at 2.09 to 2.93 Å and 6 O at 2.16 to 2.70 Å. Those two atoms are 2.16 Å apart.", "relaxation_is_a_rough_one_from_an_extended_curve_in": "HSE06, DD-r²SCAN, HISS and r²SCAN", "relaxation_energy_eV": {"HSE06": 3.59, "DD-r²SCAN": 3.43, "HISS": 4.14, "r²SCAN": 3.23}, "phonon_energy_meV": {"HSE06": 30, "DD-r²SCAN": 31, "HISS": 32, "r²SCAN": 30}, "Huang_Rhys_factor": {"HSE06": 110.0, "DD-r²SCAN": 100.0, "HISS": 120.0, "r²SCAN": 100.0}}], "electron_capture": {"reaction": "N_i(-1) + e⁻ → N_i(-2)", "centre": "repulsive", "energy_released_eV": {"HSE06": 1.23, "DD-r²SCAN": 1.78, "HISS": 1.48, "r²SCAN": 1.09}, "barrier_rests_on_an_extended_curve_in": "HSE06, DD-r²SCAN, HISS and r²SCAN", "Marcus's_barrier_eV": {"HSE06": 0.33, "DD-r²SCAN": 0.17, "HISS": 0.34, "r²SCAN": 0.29}, "absorbed_light_that_frees_the_carrier_eV": {"HSE06": 4.27, "DD-r²SCAN": 4.9, "HISS": 4.84, "r²SCAN": 3.74}, "direct_multiphonon_cross_section_at_300_K_cm²": {"HSE06": 1.3e-24, "DD-r²SCAN": 6.4e-22, "HISS": "under 1e-24", "r²SCAN": 5.5e-24}, "in_HSE06": {"coupling_eV_per_u½Å": 0.0075, "coupling_taken_at": "N_i(-2)", "Sommerfeld_factor_at_300_K": 0.009, "coefficient_at_300_K_cm³_per_s": 1.2e-17, "cross_section_cm²": {"150 K": "under 1e-24", "450 K": 3.2e-22}}}, "hole_capture": {"reaction": "N_i(-2) + h⁺ → N_i(-1)", "centre": "attractive", "energy_released_eV": {"HSE06": 4.49, "DD-r²SCAN": 4.8, "HISS": 5.1, "r²SCAN": 3.49}, "Marcus's_barrier_eV": {"HSE06": 0.1, "DD-r²SCAN": 0.18, "HISS": 0.12, "r²SCAN": 0.03}, "emitted_light_eV": {"HSE06": 1.45, "DD-r²SCAN": 1.68, "HISS": 1.74, "r²SCAN": 0.85}, "its_width_at_0_K_eV": {"HSE06": 0.56, "DD-r²SCAN": 0.56, "HISS": 0.58, "r²SCAN": 0.51}, "doubts_on_the_cross_section": "The coupling along the line is very weak, as it is where symmetry forbids it, so other vibrations, or a band just past the edge, may carry the capture. In r²SCAN the curves cross close to the minimum at which the coupling was taken, where a coupling that is linear in the move vanishes, so the cross-section may be off tenfold or more, mostly by being too small. An attractive centre often captures much faster through its hydrogen-like states.", "direct_multiphonon_cross_section_at_300_K_cm²": {"HSE06": 3e-23, "DD-r²SCAN": "under 1e-24", "HISS": "under 1e-24", "r²SCAN": 1.7e-20}, "in_HSE06": {"coupling_eV_per_u½Å": 0.0002, "coupling_taken_at": "N_i(-2)", "Sommerfeld_factor_at_300_K": 30.0, "coefficient_at_300_K_cm³_per_s": 2e-16, "cross_section_cm²": {"150 K": 6.6e-24, "450 K": 1.4e-22}, "its_activation_energy_near_300_K_eV": 0.09}}, "agreement_between_methods": {"the_level_lies": {"in the gap's upper half": "HSE06, DD-r²SCAN, HISS and r²SCAN"}, "the_lower_barrier_on_the_curves_is": {"the electron's": "HSE06, DD-r²SCAN and HISS", "the hole's": "r²SCAN"}, "the_electron's_capture_is": {"not inverted": "HSE06, DD-r²SCAN, HISS and r²SCAN"}, "the_hole's_capture_is": {"inverted": "HSE06, DD-r²SCAN, HISS and r²SCAN"}, "range_of_λ_among_the_hybrids_as_percent_of_its_mean": 14}, "atoms_in_HSE06": {"orbital_that_takes_the_carrier": "By Löwdin's projections at x = 0.43 and one k-point, which can make like atoms differ, it has 42% on N1 (mostly p), 27% on O1 (mostly p), 6% on Hf5 (mostly d) and 6% on Hf4 (mostly d), and 3% on the half of the atoms that is furthest from the defect.", "bonds_and_near_distances_that_change_most_Å_from_-1_to_-2": ["Hf3–O1 2.293 → 3.153", "Hf5–O1 3.067 → 2.238", "O1–N1 1.481 → 2.158", "Hf2–O8 2.188 → 2.402", "Hf4–N1 3.127 → 2.929", "Hf2–O9 2.310 → 2.470"], "columns": "atom | place at x = 0, in Å from the defect's middle | move to x = 1, in Å | moments at x = 0 and 1, in μB | Bader charges likewise", "nearest_atoms": ["N1 | 0.00 0.00 0.00 | -0.01 0.09 -0.21 | 0.00 0.61 | -0.96 -1.29", "O1 | -0.76 -1.03 0.74 | 0.02 0.02 0.74 | 0.00 0.16 | -0.94 -1.27", "Hf1 | -1.46 1.05 1.05 | 0.08 -0.07 0.03 | 0.00 0.03 | 2.71 2.70", "Hf2 | 1.37 -1.54 0.56 | -0.20 0.10 0.04 | 0.00 0.02 | 2.72 2.71", "Hf3 | -1.02 -1.08 -1.54 | -0.03 0.01 -0.12 | 0.00 0.01 | 2.71 2.71", "O2 | 0.22 0.29 -2.48 | 0.02 -0.04 -0.07 | 0.00 0.07 | -1.35 -1.32", "O3 | 2.58 -0.01 -0.66 | 0.00 0.00 0.01 | 0.00 0.02 | -1.40 -1.40", "O4 | 0.64 -2.25 -1.28 | -0.04 0.00 0.01 | 0.00 0.00 | -1.36 -1.36", "O5 | 0.19 2.28 1.41 | 0.04 -0.06 0.00 | 0.00 0.00 | -1.35 -1.35", "O6 | -2.64 -0.01 -0.62 | 0.01 -0.05 -0.02 | 0.00 0.00 | -1.41 -1.41", "O7 | -0.73 0.44 2.95 | -0.13 0.27 0.25 | 0.00 0.00 | -1.36 -1.35", "Hf4 | 1.86 1.44 -2.06 | -0.01 -0.01 0.02 | 0.00 0.02 | 2.77 2.77", "O8 | 2.98 -2.67 -0.40 | -0.01 0.00 0.00 | 0.00 0.00 | -1.41 -1.42", "Hf5 | -1.88 -1.12 3.59 | 0.12 0.01 -0.12 | 0.00 0.02 | 2.77 2.76", "O9 | 2.58 -2.60 2.22 | 0.00 -0.01 0.03 | 0.00 0.00 | -1.41 -1.41"]}, "curves_in_HSE06": {"columns": "x | Q in u½Å | the cell's energy in eV above its own minimum, of N_i(-1) | of N_i(-2). Brackets mark a point that the curve leaves out, as one charge's electrons are changing their state there or before it, and a dash one that wasn't obtained.", "points": ["-0.60 | -3.72 | 2.655 | (4.186)", "-0.47 | -2.92 | 1.448 | (2.984)", "-0.34 | -2.07 | 0.645 | (2.185)", "-0.19 | -1.16 | 0.180 | (1.725)", "0.00 | 0.00 | 0.000 | (1.549)", "0.14 | 0.88 | 0.084 | (1.636)", "0.29 | 1.77 | 0.313 | (1.669)", "0.43 | 2.65 | 0.661 | 1.170", "0.57 | 3.53 | 1.102 | 0.677", "0.71 | 4.42 | 1.612 | 0.306", "0.86 | 5.30 | 2.167 | 0.078", "1.00 | 6.18 | 2.757 | 0.000", "1.19 | 7.37 | 3.623 | 0.163", "1.36 | 8.42 | 4.542 | 0.648", "1.51 | 9.33 | 5.605 | 1.460", "1.64 | 10.16 | (6.962) | 2.671"]}, "host_crystal": {"primitive_cell_Å": ["5.1136 0.0000 -0.0068", "0.0000 5.1816 0.0000", "-0.8647 0.0000 5.2237"], "supercell_matrix": [[-1, 2, -1], [1, 2, 1], [2, -1, -1]], "nearest_image_Å": 12.4, "means_over_directions_in_r²SCAN": {"optical_permittivity": 4.55, "static_permittivity": 17.6, "mean_longitudinal_optical_phonon_meV": 83}, "masses_of_one_band_and_valley_in_HSE06": {"electron": {"density_of_states": 1.6, "harmonic_mean": 1.3}, "hole": {"density_of_states": 3.1, "harmonic_mean": 2.7}}}, "notes_on_the_results": {"notes_with_values_in_HSE06_unless_they_name_another_method": ["At the other charge's structure N_i(-1) has a lower electronic state than the one whose values are given: by 0.09 eV in DD-r²SCAN (net spin 0 μB) and 0.06 eV in HISS (net spin 0 μB).", "N_i(-2) is never the lowest charge (a negative U), by at least 0.72 eV: -1 and -3 are equal at 3.78 eV from the valence band's edge.", "In HSE06 the carrier changes its orbital on the defect between the minima. The curves keep to one orbital, so barriers beyond that change are less sure.", "In HSE06, DD-r²SCAN, HISS and r²SCAN an atom moves by over 0.6 Å, so one straight vibration describes the change only roughly.", "In HISS the curves leave out one or more points at or between the minima, from where the energy or slope breaks from their trend, so barriers beyond that are less sure."]}, "run_times": ["HSE06 relaxation and search for lower electronic states in our DFT code, 3 runs (145 atoms): 28 to 39 s each on one H200.", "HSE06 in our DFT code: both charges' relaxations, the points of both curves, and the searches for lower electronic states (145 atoms): 360 s on one H200.", "HSE06 relaxation of the perfect supercell, and band edges in the primitive cell, in our DFT code (144 atoms): 19 s on one H200.", "HSE06 electron–phonon couplings with the band edges in our DFT code (145 atoms): 109 s on one H200.", "DD-r²SCAN in our DFT code: both charges' relaxations, the points of both curves, and the searches for lower electronic states (145 atoms): 366 s on one H200.", "DD-r²SCAN relaxation of the perfect supercell, and band edges in the primitive cell, in our DFT code (144 atoms): 17 s on one H200.", "HISS in our DFT code: both charges' relaxations, the points of both curves, and the searches for lower electronic states (145 atoms): 661 s on one H200.", "HISS relaxation of the perfect supercell, and band edges in the primitive cell, in our DFT code (144 atoms): 49 s on one H200.", "r²SCAN in our DFT code: both charges' relaxations, the points of both curves, and the searches for lower electronic states (145 atoms): 1,817 s on 32 vCPUs (Intel Xeon).", "r²SCAN relaxation of the perfect supercell, and band edges in the primitive cell, in our DFT code (144 atoms): 20 s on 32 vCPUs (AMD EPYC)."]}